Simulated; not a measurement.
{"formula": "ZnNiTi(PO4)3", "space_group": "R3c", "property": "electric field gradients and quadrupole couplings", "method": {"name": "r²SCAN+U (U = 2.4 eV on Ni and 1.4 eV on Ti)", "program": "our DFT code", "known_error": "In our tests on 74 crystals, none a known magnet or with a U, 83 quadrupole couplings lay typically 10% from the measured ones, but small ones can be far off, and in four salts with nearly degenerate d orbitals Fe's Mössbauer splittings were mostly 1.6 to 3 times too large."}, "notes": ["The gradients are for atoms at rest. Vzz is the tensor's principal value of largest size. A coupling is the size of eQVzz/h, for the isotope's tabulated quadrupole moment Q (Stone, IAEA, INDC(NDS)-0833, 2021). A site's number counts its element's sites in the structure's order.", "The gradient at Ni is less sure than the known error says. In our repeats of gradients over 0.3 × 10²¹ V/m² that passed our other checks, our DFT code's and VASP's sizes differed by over a quarter at 17 of 48 sites of Ni and 12 of 44 of Ir, against 4% of all others.", "The remaining notes are on the crystal's structure and ground state.", "r²SCAN+U can choose the wrong magnetic order, or give one to a crystal that really has none."], "caution": "Some of these results are doubtful; see the notes after them.", "values": {"sites": {"Zn": {"Vzz_1e21_V_per_m2": -2.53, "asymmetry": 0.11, "Vzz_axis": "along c", "isotope": "67Zn", "quadrupole_coupling_size_MHz": 7.46, "highest_NQR_line_MHz": 2.23}, "Ni": {"Vzz_1e21_V_per_m2": 1.56, "asymmetry": 0.95, "isotope": "61Ni", "quadrupole_coupling_size_MHz": 6.1, "highest_NQR_line_MHz": 3.48}, "Ti": {"Vzz_1e21_V_per_m2": 0.27, "asymmetry": 0.29, "isotope": "49Ti", "quadrupole_coupling_size_MHz": 1.61, "highest_NQR_line_MHz": 0.342}, "P": {"Vzz_1e21_V_per_m2": 1.79, "asymmetry": 0.62}, "O1": {"Vzz_1e21_V_per_m2": 9.65, "asymmetry": 0.07, "isotope": "17O", "quadrupole_coupling_size_MHz": 5.97, "highest_NQR_line_MHz": 1.79}, "O2": {"Vzz_1e21_V_per_m2": 9.66, "asymmetry": 0.69, "isotope": "17O", "quadrupole_coupling_size_MHz": 5.98, "highest_NQR_line_MHz": 1.67}, "O3": {"Vzz_1e21_V_per_m2": 11.0, "asymmetry": 0.45, "isotope": "17O", "quadrupole_coupling_size_MHz": 6.84, "highest_NQR_line_MHz": 1.98}, "O4": {"Vzz_1e21_V_per_m2": -11.0, "asymmetry": 0.7, "isotope": "17O", "quadrupole_coupling_size_MHz": 6.78, "highest_NQR_line_MHz": 1.89}}}, "structure": {"cell": {"a": 8.508, "c": 20.428}, "sites": [["Zn", "6a", 0, 0, -0.0002], ["Ni", "6a", 0, 0, 0.1389], ["Ti", "6a", 0, 0, 0.354], ["P", "18b", 0.0389, 0.3741, 0.4127], ["O", "18b", 0.0058, 0.192, 0.8075], ["O", "18b", 0.0219, 0.1847, 0.4216], ["O", "18b", 0.1325, 0.4697, 0.3504], ["O", "18b", 0.1689, 0.4858, 0.74]], "relaxed_in": "r²SCAN+U (U = 2.4 eV on Ni and 1.4 eV on Ti)", "starting_structure": "a calculated one from the Alexandria database"}, "ground_state": {"method": "r²SCAN+U", "program": "our DFT code", "energy_above_hull_meV_per_atom": 75, "magnetic_order": "ferromagnetic"}, "notes_on_the_results": {"notes": ["Among the atoms of Zn, Vzz lies along 2 different directions.", "At Ni, Ti, P, O1, O2, O3 and O4, a coarser mesh of k-points may change the gradient by up to a quarter, or by 0.04 × 10²¹ V/m² where it is small.", "The gradients are those of the magnetic state, whose order, uneven filling of the orbitals or slight distortion can give a site a gradient or an asymmetry that the structure's symmetry forbids. Where it makes a site's atoms differ, the largest is given. Vzz runs from −1.71 to +1.79 at P, from +10.4 to +11.0 at O3 and from −11.0 to −10.2 at O4. An NQR line leaves out the hyperfine field of that order, which would split it.", "Where the asymmetry is near 1, Vzz's sign and axis say little.", "The remaining notes are on the crystal's structure and ground state.", "A distortion to a lower symmetry shifts atoms by up to 0.02 Å, which is averaged out in the structure that is given.", "The electrons with a U may settle in several states, and this is the lowest that a search found in this cell.", "The crystal comes out as a metal with its U, which suits insulators: a U favours moments, and an order of charges or orbitals that would open a gap can be missed."]}, "run_times": {"this_property": ["Our DFT code, r²SCAN+U single point with electric field gradients, 2 runs (36 atoms, spin-polarised): 2.7 min (5×5×5 k-mesh) and 4.3 min (6×6×6 k-mesh) on 16 vCPUs (AMD EPYC)."]}}